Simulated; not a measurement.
{"formula": "Na6LiCd", "space_group": "C2/m", "property": "core-level binding energy in X-ray photoemission", "of": {"line": "Cd 3d5/2"}, "method": {"name": "HSE06 without the valence electrons' spin–orbit coupling, with a core electron lifted to the Fermi level on one atom in a supercell of 48 atoms, and the valence electrons relaxed (ΔSCF)", "program": "dft", "known_error": "In our tests without moments, this calculation in HSE06 put 15 measured lines of elements past Ti too low by 0.4 to 2.8 eV, so only differences between one element's crystals should be set against measurements."}, "notes": ["The energies are the calculation's own, with no measured line to set their scale. In the supercell, the DFT code's search for a lower state of the electrons was off. Satellites, vibrations and surfaces are left out."], "values": {"binding_energy_from_the_fermi_level_eV": 402.48, "counted_from": "the Fermi level"}, "structure": {"cell": {"a": 20.496, "b": 5.06, "c": 5.056, "beta": 104.1}, "sites": [["Na", "4i", 0.1071, 0, 0.6065], ["Na", "4i", 0.2504, 0, 0.2503], ["Na", "4i", 0.3928, 0, 0.8936], ["Li", "2a", 0, 0, 0], ["Cd", "2d", 0, 0.5, 0.5]], "relaxed_in": "r²SCAN", "starting_structure": "a calculated one from the Alexandria database"}, "ground_state": {"method": "r²SCAN", "program": "dft", "energy_above_hull_meV_per_atom": 61, "magnetic_order": "none"}, "notes_on_the_results": {"notes": ["The same calculation in plain r²SCAN gives 404.69 eV. Part of that difference is the core's own, and alike in all of the element's crystals.", "The remaining notes are on the crystal's structure and ground state.", "The crystal's structure is within 0.1 Å of space group I4/mmm."]}, "run_times": {"this_property": ["HSE06 single point (8 atoms, 108 k-points): 19 s on 16 vCPUs (AMD EPYC).", "HSE06 ΔSCF core-level binding energy from a ground state and a spin-polarised core-hole run (48 atoms, 18 k-points): 43 min on 32 vCPUs (AMD EPYC).", "r²SCAN single point (8 atoms, 108 k-points): 7 s on 4 vCPUs (AMD EPYC).", "r²SCAN ΔSCF core-level binding energy from a ground state and a spin-polarised core-hole run (48 atoms, 18 k-points): 3.1 min on 16 vCPUs (Intel Xeon).", "Together these used 24 vCPU-hours."]}}